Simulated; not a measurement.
{"formula": "Cm(OH)2Br", "space_group": "P2_1/m", "property": "electric field gradients and quadrupole couplings", "method": {"name": "r²SCAN", "program": "dft", "known_error": "In our tests on 74 crystals, none a known magnet or with a U, 83 quadrupole couplings lay typically 10% from the measured ones, but small ones can be far off, and in four salts with nearly degenerate d orbitals Fe's Mössbauer splittings were mostly 1.6 to 3 times too large."}, "notes": ["The gradients are for atoms at rest. Vzz is the tensor's principal value of largest size. A coupling is the size of eQVzz/h, for the isotope's tabulated quadrupole moment Q (Stone, IAEA, INDC(NDS)-0833, 2021). A site's number counts its element's sites in the structure's order.", "Spin–orbit coupling is left out, which can move the gradients at and beside Cm. In our tests it moved some heavy elements' by next to nothing, and Bi's in Bi₂Se₃ by over half.", "The gradients are those of the magnetic state, whose order, uneven filling of the orbitals or slight distortion can give a site a gradient or an asymmetry that the structure's symmetry forbids. Where it makes a site's atoms differ, the largest is given. An NQR line leaves out the hyperfine field of that order, which would split it.", "Our tests had no ²H. Where water or a CH₃, NH₃ or NH₄ group turns, a measured coupling is an average, and can be far smaller.", "The remaining notes are on the crystal's structure and ground state.", "Nearly all the compounds of Cm from which the hull is built are copies of like elements' compounds, so a missing competing phase is likelier than usual.", "The gap in r²SCAN is typically 20 to 30% too narrow, by our tests.", "With spin–orbit coupling a gap in r²SCAN is usually too narrow, so it needn't be nearer the real one than the gap without.", "r²SCAN can choose the wrong magnetic order, or give one to a crystal that really has none."], "structure": {"cell": {"a": 6.273, "b": 3.889, "c": 7.059, "beta": 111.71}, "sites": [["Cm", "2e", 0.195, 0.25, 0.3761], ["O", "2e", 0.0681, 0.25, 0.6573], ["O", "2e", 0.6038, 0.25, 0.4242], ["H", "2e", 0.1861, 0.25, 0.7925], ["H", "2e", 0.6137, 0.25, 0.2908], ["Br", "2e", 0.7342, 0.25, 0.9398]], "relaxed_in": "r²SCAN", "starting_structure": "a guess, made by putting other elements into another crystal's structure, with its cell estimated from like compounds, by learned potentials and a fit to DFT's volumes"}, "values": {"sites": {"Cm": {"Vzz_1e21_V_per_m2": null}, "O1": {"Vzz_1e21_V_per_m2": 11.1, "asymmetry": 0.07, "isotope": "17O", "quadrupole_coupling_size_MHz": 6.88, "highest_NQR_line_MHz": 2.06}, "O2": {"Vzz_1e21_V_per_m2": 11.9, "asymmetry": 0.0, "isotope": "17O", "quadrupole_coupling_size_MHz": 7.38, "highest_NQR_line_MHz": 2.21}, "H1": {"Vzz_1e21_V_per_m2": 4.2, "asymmetry": 0.0, "isotope": "2H", "quadrupole_coupling_size_MHz": 0.29, "highest_NQR_line_MHz": 0.218}, "H2": {"Vzz_1e21_V_per_m2": 4.28, "asymmetry": 0.01, "isotope": "2H", "quadrupole_coupling_size_MHz": 0.296, "highest_NQR_line_MHz": 0.222}, "Br": {"Vzz_1e21_V_per_m2": 7.97, "asymmetry": 0.63, "Vzz_axis": "at 48° to the line to its nearest atom, an H", "isotope": "79Br", "quadrupole_coupling_size_MHz": 59.5, "highest_NQR_line_MHz": 31.6}}}, "ground_state": {"method": "r²SCAN", "program": "dft", "energy_above_hull_meV_per_atom": 0, "magnetic_order": "antiferromagnetic"}, "notes_on_the_results": {"notes": ["In 10²¹ V/m², Vzz comes out as +33.3 (asymmetry 0.10) at Cm. That isn't given as a value, since the f shell may be partly filled, and this calculation can't be relied on for which of its orbitals are filled.", "By Löwdin's projections, Br's p orbital along the axis of Vzz holds 1.77 electrons, and the two across it 1.85 each on average. These counts move charge from anions to cations, so they compare only between sites with like neighbours, and to about 0.03 electron. In our tests an imbalance of under 0.2 electron followed the gradient poorly."]}, "run_times": {"this_property": ["r²SCAN single point with electric field gradients (24 atoms, 120 k-points, spin-polarised): 30 s on 16 vCPUs (Intel Xeon).", "r²SCAN single point (24 atoms, 120 k-points, spin-polarised): 37 s on 16 vCPUs (Intel Xeon).", "Together these used 18 vCPU-minutes."]}}